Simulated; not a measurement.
{"formula": "TmAu2", "space_group": "I4/mmm", "property": "orbital make-up of the electronic states", "method": {"name": "r²SCAN, with Löwdin's projections of the states", "program": "our DFT code", "known_error": "In our tests on 61 crystals, our DFT code and VASP agreed within 0.05 eV on a centre and 1 point on a share nine times in ten, but another choice of orbitals often changes a share by 10 to 60% of itself, and typically moves a centre by 0.1 eV, or by 0.3 for an early metal's d and 0.7 for a metal's p."}, "notes": ["Our DFT code projects the states on free atoms' orbitals, made orthogonal by Löwdin's method, and our own script averages over energy, so counts and shares are approximate.", "A shell's centre is the mean energy of the middle 80% of its filled states, over all its element's atoms, and its marks are the means around their 10% and 90% points. Its count includes its share of the bonds, so a formally empty shell has one too.", "Energies are from the Fermi level, and states are counted down to −12 eV, or −17 for Tm 5d. A shell may have gaps between its marks, so its centre is a mean and needn't be a level. Weight in a distant band can pull a mark far out, and the centre too.", "Densities of states are of both spins, and are converged to about 5%, except beside narrow peaks and in dips. Those at the Fermi level are averaged over about 0.1 eV, so beside a steep edge they take in its tail.", "The d shell of Tm is wide enough to take in part of the neighbours' states, so its weight in the filled states and at the Fermi level can be too high.", "These states are calculated without spin–orbit coupling, which would split Au 5d.", "The remaining notes are on the crystal's structure and ground state.", "Tm is calculated as trivalent, with its 4f electrons held in the core, so their moment and levels are left out. Its PAW file is pslibrary's, regenerated with an added f projector that was set by agreement with VASP.", "The ground state's values with spin–orbit coupling are our DFT code's without it, plus the changes that VASP finds in r²SCAN, since our DFT code can't add it with our PAW files that hold 4f electrons in the core."], "caution": "Some of these results are doubtful; see the notes after them.", "structure": {"cell": {"a": 3.67, "c": 8.91}, "sites": [["Tm", "2a", 0, 0, 0], ["Au", "4e", 0, 0, 0.3356]], "relaxed_in": "r²SCAN", "starting_structure": "a measured one from the Crystallography Open Database"}, "values": {"filled_shells": {"Tm 5d": {"electrons_per_atom": 2.3, "centre_eV": -3.17, "lower_mark_eV": -6.3, "upper_mark_eV": -0.5}, "Au 5d": {"electrons_per_atom": 9.6, "centre_eV": -4.95, "lower_mark_eV": -6.2, "upper_mark_eV": -3.6}}, "states_at_the_fermi_level_per_eV_per_atom": 0.32, "mean_states_per_eV_per_atom_in_ranges_from_the_fermi_level": {"−1.5 to 0 eV": 0.32, "−0.3 to 0 eV": 0.31, "0 to 0.3 eV": 0.32, "0 to 1.5 eV": 0.27}, "shares_at_the_fermi_level_percent": {"Tm 5d": 51, "Au 5d": 6, "the rest": 42}, "states_at_the_fermi_level_per_eV_per_atom_of_its_element": {"Tm 5d": 0.48, "Au 5d": 0.031}}, "ground_state": {"method": "r²SCAN", "program": "our DFT code", "energy_above_hull_meV_per_atom": 0, "magnetic_order_without_4f_moments": "none"}, "notes_on_the_results": {"notes": ["Within 1.5 eV of the Fermi level the density of states, per eV and atom and averaged over about 0.1 eV, is highest (0.47) at the upper end of that range. Within 1.5 eV of the Fermi level it is lowest (0.19) at +0.70 eV.", "The rest of the states lies in shells that aren't named, such as most elements' outer s, or in no orbital, as between the atoms. At the Fermi level it is so large that the named shells are a poor description. Most metals' empty p shells aren't projected on, so their neighbours' counts and shares take in part of that weight."]}, "run_times": {"this_property": ["Our DFT code, r²SCAN single point with density of states (3 atoms, 11×11×11 k-mesh, 19×19×19 k-mesh for the density of states): 17 s on 4 vCPUs (AMD EPYC)."]}}